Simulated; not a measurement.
{"formula": "Ni12CuZn3", "space_group": "P4/mmm", "property": "magnetic ground state among collinear orders", "method": {"name": "r²SCAN", "program": "dft", "known_error": "On metals of V to Ni other than oxides and halides in our tests, it told rightly whether a magnet has a net moment or is an antiferromagnet in 82 of 96, made strong magnets' net moments 14% too large on average, and gave moments to 13 of 22 that have no magnetic order. Its competing phases and elements may have used any of our builds. Put on one zero, their energies agreed within 0.13 meV per atom in nine of ten, but about one magnetic run in fifty ended in another state."}, "notes": ["The moments are spins alone, and a site's is that within a sphere whose radius is about 0.4 of its atom's shortest bond.", "A label such as Ni1 counts that element's sites, in the structure's order.", "Moments that are too large can reverse the polarisation's sign, as they do in iron.", "In our tests r²SCAN made most magnetic metals' net moments too large, a few by over half. A weak moment can be several times too large, and even a large one may not be real."], "caution": "Some of these results are doubtful; see the notes after them.", "structure": {"cell": {"a": 3.525, "c": 14.076}, "sites": [["Ni", "1a", 0, 0, 0], ["Ni", "1b", 0, 0, 0.5], ["Ni", "2g", 0, 0, 0.2486], ["Ni", "4i", 0, 0.5, 0.1229], ["Ni", "4i", 0, 0.5, 0.3742], ["Cu", "1c", 0.5, 0.5, 0], ["Zn", "1d", 0.5, 0.5, 0.5], ["Zn", "2h", 0.5, 0.5, 0.2487]], "relaxed_in": "r²SCAN", "starting_structure": "a calculated one from the Alexandria database"}, "values": {"magnetic_order": "ferromagnetic", "kind_of_order_is_decided_in_this_method": true, "net_moment_μB_per_formula_unit": 6.02, "magnetisation_T": 0.4, "site_moments_μB": {"Ni1": 0.6, "Ni2": 0.54, "Ni3": 0.54, "Ni4": 0.58, "Ni5": 0.52, "Cu": 0.05}, "spin_polarisation_at_fermi_level_percent": -46, "list_of_orders": [{"order": "parallel spins", "energy_meV_per_magnetic_atom": 0}, {"order": "spins opposed in none of the Ni4–Ni4 pairs at 2.49 Å, none of the Ni3–Ni4 pairs at 2.50 Å, all of the Ni3–Ni5 pairs at 2.50 Å and none of the Ni1–Ni3 pairs at 3.50 Å", "energy_meV_per_magnetic_atom": 18.1}, {"order": "spins opposed in none of the Ni4–Ni4 pairs at 2.49 Å, all of the Ni3–Ni4 pairs at 2.50 Å, none of the Ni3–Ni5 pairs at 2.50 Å and all of the Ni1–Ni3 pairs at 3.50 Å", "energy_meV_per_magnetic_atom": 19.7}]}, "ground_state": {"method": "r²SCAN", "program": "dft", "energy_above_hull_meV_per_atom": 31}, "notes_on_the_results": {"notes": ["By their coarse meshes of k-points, the list's energies can be several meV off.", "The polarisation is averaged over about 0.1 eV, and is negative since it favours the minority spin.", "This is the lowest state found from 33 collinear starts. The list's distances and energies, per Ni, are from rougher runs with fewer k-points, on the structure relaxed from parallel spins. With the two compared states relaxed and with the full k-points, the best other state lies 19.1 meV per Ni higher. The list leaves out further states, from +46 up."]}}